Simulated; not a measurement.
{"formula": "Fe6RhPt5", "space_group": "Immm", "property": "magnetocrystalline anisotropy and orbital moments", "method": {"name": "r²SCAN with spin–orbit coupling, in the projected form, by second variation, summed by tetrahedra, without the spins' canting", "program": "dft", "known_error": "On 20 ferromagnetic metals in our tests, given their measured structures and orders, it had the measured easy direction for 16 and the anisotropy constant within a factor of two for 10, but another order can reverse its sign. r²SCAN has no unique form for spins that can tilt. On 60 random magnets with small cells, in the DFT code but with smearing, older PAW data and coarser k-meshes, the spin–orbit part in its multicollinear form, which we trust less, differed from the projected form's by a median of 21%, and had the other sign for 6."}, "notes": ["The anisotropy field is 2K/M, the magnetic hardness is √(K/μ₀M²), and the bound on the energy product is for a coercivity as large as that field.", "With so heavy an element, second variation can be a third off a self-consistent result.", "The anisotropy is for 0 K, and includes the dipolar energy. We haven't tested the orbital moments against measurements.", "An element's sites are numbered as they come in the structure.", "The remaining notes are on the crystal's structure and ground state.", "r²SCAN puts the magnetic metals Cr, Fe and Co too low in energy beside many of their compounds, so one that has been made can seem unstable, most of all where that element is among its competing phases.", "The magnetic orders were compared without spin–orbit coupling, which is strong on Rh, and can change which is lowest.", "r²SCAN can give a metal moments that are too large, or that the real one lacks, and can choose the wrong order."], "caution": "The crystal's structure or ground state is in some doubt; see the notes after the results.", "values": {"anisotropy_constant_MJ_per_m3": 9.62, "anisotropy_energy_meV_per_magnetic_atom": 1.7, "easy_axis": "b", "direction_is_clear_of_the_k_point_error": true, "anisotropy_field_T": 16, "magnetic_hardness_parameter": 2.25, "bound_on_the_energy_product_kJ_per_m3": 474, "spin_magnetisation_T": 1.54, "orbital_moments_μB": {"spins along b": {"Fe1": 0.064, "Fe2": 0.067, "Rh": 0.029, "Pt1": 0.078, "Pt2": 0.082, "Pt3": 0.078}, "spins along a": {"Fe1": 0.07, "Fe2": 0.071, "Rh": 0.04, "Pt1": 0.086, "Pt2": 0.09, "Pt3": 0.085}}}, "structure": {"cell": {"a": 3.887, "b": 7.321, "c": 11.652}, "sites": [["Fe", "4g", 0, 0.2453, 0], ["Fe", "8l", 0, 0.2524, 0.3346], ["Rh", "2b", 0, 0.5, 0.5], ["Pt", "2c", 0.5, 0.5, 0], ["Pt", "4i", 0, 0, 0.1679], ["Pt", "4j", 0.5, 0, 0.3345]], "relaxed_in": "r²SCAN", "starting_structure": "a calculated one from the Alexandria database"}, "ground_state": {"method": "r²SCAN", "program": "dft", "energy_above_hull_meV_per_atom": 16, "magnetic_order": "ferromagnetic", "kind_of_order_is_decided_in_this_method": false}, "notes_on_the_results": {"notes": ["Spin–orbit coupling is added to the collinear state by second variation. In r²SCAN the spin moments within atomic spheres are Fe1 3.31, Fe2 3.31, Rh 0.81, Pt1 0.41, Pt2 0.42, Pt3 0.41 μB. The magnetic atoms are taken to be those of Fe1 and Fe2.", "The easiest direction is b. Spins along a cost 1.66 meV per magnetic atom more, and along c, the hardest, 1.68. The barrier between the first two is K = 9.62 MJ/m³, to within about 0.18 from the k-points and how they are summed.", "In meV per magnetic atom, the energy along a less that along b is made of +1.67 from spin–orbit coupling in second variation with smearing, +0.03 from removing the smearing and −0.04 from the dipolar fields between the atoms (without a sample's shape). Half the change in each element's spin–orbit energy is Fe −0.43, Rh +0.19, Pt +1.76. That splits what two elements cause together equally between them, and would add up to the first part if second order were exact.", "Orbital moments are means over a site's atoms, projected on orthogonalised (Löwdin) atomic orbitals, in second variation, and positive where parallel to the atom's spin.", "The dipolar part is summed over the spin density of the run without spin–orbit coupling. It leaves out each atom's field on itself, taking an atom to be all the points that lie nearest to it.", "In its projected form, r²SCAN sees the spin density only along the direction that is being tested, so a tilt of the spins away from that direction has no exchange field. Symmetry lets the spins cant when they lie along some of these directions. The projected form leaves out the energy of that canting, which can exceed the whole anisotropy, and reverse its sign.", "The finest k-mesh has 3,000 points. The directions' energies are summed on it by tetrahedra, which have no smearing but converge more slowly with the k-mesh. The density, the spin and orbital moments and the elements' shares have a Gaussian smearing of 0.1 eV. The PAW data and the cutoff, of 627 eV, are the defaults of the DFT code.", "The remaining notes are on the crystal's structure and ground state.", "The magnetic order is undecided, since the lowest states are too close to rank with confidence."]}, "run_times": {"this_property": ["r²SCAN single point (12 atoms, 375 k-points, spin-polarised): 60 s on 8 vCPUs (Intel Xeon).", "NumPy and SciPy, dipolar sum over the spin density: 10 s on 8 vCPUs (Intel Xeon).", "r²SCAN single point with force-theorem magnetic anisotropy, continued from the converged state (12 atoms, 375 k-points, 3,000-point k-mesh for the non-self-consistent bands, spin-polarised): 15 min on 8 vCPUs (Intel Xeon).", "Together these used 2.1 vCPU-hours."]}}